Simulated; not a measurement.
{"formula": "Y8Ge3Te5", "space_group": "R-3m", "property": "optical response and colour of a metal", "method": {"name": "r²SCAN+rVV10", "program": "dft", "known_error": "In our tests on 21 metals, its reflectance near 633 nm missed the measured one by 4 percentage points in the median, but by 19 to 28 in copper, TiN and AuAl₂, and in an earlier test by 38 in VN."}, "notes": ["The spectrum is that of independent particles, without local fields or spin–orbit coupling. The free electrons' damping isn't calculated, but taken as 0.1 eV. The transitions between bands are smeared by 0.1 eV, and their lifetimes, which would smooth peaks and dips, are left out.", "A reflectance is a flat surface's at normal incidence, and the colour is that of its mirror reflection in daylight. They and ε are means over polarisations. The film is free-standing and has that mean ε, and the sunlight is AM1.5G. The sphere is far smaller than the wavelength, and a value for a range is a mean over photon energy. The dip is the lowest clear local minimum from 390 to 750 nm, and its place is only rough.", "The lowest plasmon is taken as the first energy at which ε₁ rises through zero with an ε₂ under 2, or under 5 if that zero is sharp. The strongest peak of energy loss can lie far higher."], "values": {"unscreened_plasma_energy_of_free_electrons_eV": 3.27, "least_unscreened_plasma_energy_over_polarisations_eV": 3.16, "polarisation_of_plasmon_and_onset": "none, as they are those of the mean ε", "lowest_plasmon_eV": 0.91, "interband_onset_eV": null, "width_of_clear_window_above_plasmon_eV": 0.04, "reflectance_percent": {"450 nm": 31, "550 nm": 34, "633 nm": 38, "650 nm": 38}, "permittivity_at_633_nm": {"ε1": 6.5, "ε2": 11}, "dip_in_reflectance": {"wavelength_nm": 430, "reflectance_percent": 30}, "interband_ε2": {"0.5 eV": 5.9, "0.75 eV": 1.2, "1 eV": 1.3, "1.25 eV": 5.0, "1.5 eV": 8.8, "2 eV": 11, "3 eV": 7.4, "5 eV": 10}, "colour_CIELAB": {"L*": 65, "a*": 2, "b*": 4, "C*": 5}, "sunlight_absorbed_by_an_opaque_piece_percent": 63, "daylight_through_a_10_nm_film_percent": 43, "width_of_hyperbolic_range_eV": 0.0, "absorption_of_a_small_sphere_in_water_um2_per_um3": {"400 to 700 nm": 14, "700 to 1350 nm": 5.2}, "mean_interband_ε2_from_800_to_2500_nm": 3.7}, "structure": {"cell": {"a": 8.527, "c": 21.198}, "sites": [["Y", "6c", 0, 0, 0.24], ["Y", "18h", 0.1584, 0.8416, 0.0918], ["Ge", "9d", 0.5, 0, 0.5], ["Te", "3a", 0, 0, 0], ["Te", "3b", 0, 0, 0.5], ["Te", "9e", 0.5, 0, 0]], "relaxed_in": "r²SCAN+rVV10", "starting_structure": "a guess, made by putting other elements into another crystal's structure, and relaxing or resizing it with learned potentials"}, "ground_state": {"method": "r²SCAN+rVV10", "program": "dft", "energy_above_hull_meV_per_atom": 0, "magnetic_order": "none"}, "notes_on_the_results": {"notes": ["The free electrons' plasma energy is 3.27 eV (3.3 across c and 3.2 along c). With the transitions between bands, the lowest plasmon lies at 0.91 eV, where the mean ε₁ rises through zero and ε₂, with the free electrons' part, is 2.3. With such a loss a zero counts only if its width is under a fifth of its energy, and this one's width is 0.11 eV, which depends on the assumed damping. By axis, the lowest plasmons are: 0.92 eV across c and 0.88 eV along c.", "Up to 8 eV, the mean ε₂ of the transitions between bands has local peaks of 11 at 1.9 eV and 11 at 4.8 eV. It is already over 1 at 0.3 eV, the lowest energy that is looked at, so no onset is given. It stays under 1 from the plasmon up to 0.95 eV, which is a clear window of 0.04 eV, less than the transitions are smeared by.", "Between 0.5 and 5 eV, a small sphere of it in water absorbs with its most prominent peak at 0.84 eV, where its cross-section for each volume is 28 μm² per μm³ and ε is −3.8 + 2.9i for the polarisation that absorbs most. By 5 eV that cross-section has risen further, to 42. The sphere's plasmon needs ε₁ near −3.5 and a small ε₂.", "From 5.32 eV to 5.76 eV, ε₁ is negative for one polarisation and positive for another. But to count as hyperbolic it has to be larger in size than ε₂ in both, and no such range is 0.05 eV wide. Within that stretch it comes nearest at 5.47 eV, where ε is −1.1 + 9.3i across c and 0.96 + 8.2i along c."]}, "run_times": {"this_property": ["r²SCAN+rVV10 single point with independent-particle optics (16 atoms, 5×5×5 k-mesh, 268 bands, k·p interpolation between the k-points): 61 s on 16 vCPUs (AMD EPYC)."]}}